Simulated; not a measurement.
{"formula": "NbV2Mn3", "space_group": "P4/mmm", "property": "magnetic ordering temperature, exchange couplings and magnons", "method": {"name": "r²SCAN linear response, with a classical Monte Carlo", "program": "The DFT code and UppASD 6.0.2"}, "notes": ["The spins are turned slightly, with all the electrons free to relax, and the energy is mapped on E = −Σ J e·e over pairs of unit vectors, so a positive J favours parallel spins.", "The Curie–Weiss temperature is much rougher than an ordering temperature, and can have the wrong sign where couplings compete.", "A coupling's neighbours are the number of such pairs that an atom of its first site has, on average.", "An element's sites are numbered as they come in the structure.", "The remaining notes are on the crystal's structure and ground state.", "r²SCAN can give a metal moments that are too large, or that the real one lacks, and can choose the wrong order.", "r²SCAN's large moments on V made several metals' volumes over 5% too large in our tests."], "caution": "Some of these results are doubtful; see the notes after them.", "values": {"neel_temperature_K": 2500, "mean_field_temperature_K": 3580, "curie_weiss_temperature_K": -5080, "model_keeps_the_order": true, "magnon_bandwidth_meV": 928, "fastest_magnon_speed_km_per_s": 110, "slowest_magnon_speed_km_per_s": 85, "mean_spins_with_what_they_induce_μB": {"V": 2.27, "Mn1": 2.54, "Mn2": 2.69}, "chief_couplings": [{"pair": "V–Mn2", "distance_Å": 2.54, "neighbours": 4, "spins": "opposed", "J_meV": -159.6}, {"pair": "V–Mn1", "distance_Å": 2.58, "neighbours": 4, "spins": "opposed", "J_meV": -157.7}, {"pair": "V–Mn1", "distance_Å": 4.91, "neighbours": 8, "spins": "opposed", "J_meV": -6.7}, {"pair": "V–V", "distance_Å": 2.95, "neighbours": 4, "spins": "parallel", "J_meV": -66.8}, {"pair": "Mn1–Mn1", "distance_Å": 2.95, "neighbours": 4, "spins": "parallel", "J_meV": -30.4}, {"pair": "Mn2–Mn2", "distance_Å": 2.95, "neighbours": 4, "spins": "parallel", "J_meV": 3.0}, {"pair": "Mn2–Mn2", "distance_Å": 3.79, "neighbours": 1, "spins": "opposed", "J_meV": 36.0}, {"pair": "Mn2–Mn2", "distance_Å": 5.64, "neighbours": 4, "spins": "opposed", "J_meV": -11.0}, {"pair": "Mn1–Mn2", "distance_Å": 2.96, "neighbours": 2, "spins": "parallel", "J_meV": -26.0}, {"pair": "Mn1–Mn2", "distance_Å": 4.18, "neighbours": 8, "spins": "parallel", "J_meV": -14.8}]}, "structure": {"cell": {"a": 2.952, "c": 9.713}, "sites": [["Nb", "1a", 0, 0, 0], ["V", "2g", 0, 0, 0.3439], ["Mn", "1d", 0.5, 0.5, 0.5], ["Mn", "2h", 0.5, 0.5, 0.1953]], "relaxed_in": "r²SCAN", "starting_structure": "a calculated one from the Alexandria database"}, "ground_state": {"method": "r²SCAN", "program": "dft", "energy_above_hull_meV_per_atom": 14, "magnetic_order": "antiferromagnetic"}, "notes_on_the_results": {"notes": ["Its ordering temperature is far above any that has been measured, so it is probably much too high.", "In this calculation it is a metal.", "All of one atom's couplings add up to: V +1050, Mn1 +983, Mn2 +704 meV. In such a sum each counts as positive where it favours this order. The model fades them out between 12 and 24 Å, and each sum is of the faded ones, though the chief couplings are given whole. In the model, parallel spins lie 1140 meV per spin above this order, with the structure held.", "In the model this order is stable against every small turn, so no spiral, canting or other order lies lower.", "The magnons are from linear spin-wave theory without anisotropy. The higher magnons would be broadened by the electrons' spin flips.", "The response is on a k-mesh of 867 points, with a smearing of 0.1 eV.", "A metal's distant couplings converge slowly. In our test on 142 metals of up to 16 atoms, by the force theorem, a k-mesh 1.5 times as fine, with the couplings faded out by 36 Å, changed the mean-field temperature by a median 1%. It changed those stiffnesses and magnon speeds that we would give as values by a median 3%, and one in ten by over 14%, and it reversed the order's stability against small turns in 9 of the metals."]}, "run_times": {"this_property": ["r²SCAN single point (12 atoms, 98 k-points, spin-polarised, light settings): 13 s on 4 vCPUs (AMD EPYC).", "r²SCAN single point with exchange couplings (12 atoms, 867 k-points, spin-polarised): 12 min on 16 vCPUs (Intel Xeon).", "UppASD, classical Heisenberg Monte Carlo temperature scan with the model's ground state and spin waves (10 spins and 17,176 couplings per cell, supercells of some thousands of spins): 28 min on 4 vCPUs (AMD EPYC).", "Together these used 5.2 vCPU-hours."]}}